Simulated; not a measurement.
{"formula": "Ti2TaZn3", "space_group": "P4/mmm", "property": "optical response and colour of a metal", "method": {"name": "r²SCAN", "program": "dft", "known_error": "In our tests on 21 metals, its reflectance near 633 nm missed the measured one by 4 percentage points in the median, but by 19 to 28 in copper, TiN and AuAl₂, and in an earlier test by 38 in VN."}, "notes": ["The spectrum is that of independent particles, without local fields or spin–orbit coupling. The free electrons' damping isn't calculated, but taken as 0.1 eV. The transitions between bands are smeared by 0.1 eV, and their lifetimes, which would smooth peaks and dips, are left out.", "A reflectance is a flat surface's at normal incidence, and the colour is that of its mirror reflection in daylight. They and ε are means over polarisations. The film is free-standing and has that mean ε, and the sunlight is AM1.5G. The sphere is far smaller than the wavelength, and a value for a range is a mean over photon energy.", "These are the figures of the magnetic order that is given, and can change much with that order. The plasma energy and colour can be far off if the moments are false.", "The lowest plasmon is taken as the first energy at which ε₁ rises through zero with an ε₂ under 2, or under 5 if that zero is sharp. The strongest peak of energy loss can lie far higher. Over 8 eV ε₁ often grazes zero, so the plasmon can be many eV wide, and another zero could have counted. Its energy hasn't been tested against measurement.", "The remaining notes are on the crystal's structure and ground state.", "r²SCAN can give a metal moments that are too large, or that the real one lacks, and can choose the wrong order."], "caution": "The crystal's structure or ground state is in some doubt; see the notes after the results.", "structure": {"cell": {"a": 2.824, "c": 11.648}, "sites": [["Ti", "2g", 0, 0, 0.3341], ["Ta", "1a", 0, 0, 0], ["Zn", "1d", 0.5, 0.5, 0.5], ["Zn", "2h", 0.5, 0.5, 0.1694]], "relaxed_in": "r²SCAN", "starting_structure": "a calculated one from the Alexandria database"}, "values": {"unscreened_plasma_energy_of_free_electrons_eV": 4.77, "least_unscreened_plasma_energy_over_polarisations_eV": 3.25, "polarisation_of_plasmon_and_onset": "across c", "lowest_plasmon_eV": 15.92, "interband_onset_eV": null, "reflectance_percent": {"450 nm": 50, "550 nm": 50, "633 nm": 50, "650 nm": 51}, "permittivity_at_633_nm": {"ε1": 1.6, "ε2": 18}, "interband_ε2": {"0.5 eV": 37, "0.75 eV": 25, "1 eV": 23, "1.25 eV": 24, "1.5 eV": 23, "2 eV": 18, "3 eV": 15, "5 eV": 6.0}, "colour_CIELAB": {"L*": 76, "a*": 0, "b*": 0, "C*": 0}, "sunlight_absorbed_by_an_opaque_piece_percent": 43, "daylight_through_a_10_nm_film_percent": 25, "width_of_hyperbolic_range_eV": 0.0, "absorption_of_a_small_sphere_in_water_um2_per_um3": {"400 to 700 nm": 15, "700 to 1350 nm": 6.1}, "mean_interband_ε2_from_800_to_2500_nm": 25}, "ground_state": {"method": "r²SCAN", "program": "dft", "energy_above_hull_meV_per_atom": 46, "magnetic_order": "antiferromagnetic", "kind_of_order_is_decided_in_this_method": false}, "notes_on_the_results": {"notes": ["The free electrons' plasma energy is 4.77 eV (5.4 across c and 3.3 along c). The plasmon is given for light polarised across c, where the crystal conducts best. That polarisation's ε₁ first rises through zero at 1.85 eV, but with an ε₂ of 16 that is too damped to count as a plasmon. The lowest zero that is sharp, or has little loss, is the plasmon at 15.92 eV.", "Up to 8 eV, the mean ε₂ of the transitions between bands has a local peak of 11 at 6.3 eV. For light polarised across c, the ε₂ of the transitions between bands is already over 1 at 0.3 eV, the lowest energy that is looked at, so no onset is given. A clear window, in which it stays under 1 just above the plasmon, is looked for only where the plasmon lies under 5 eV.", "At 633 nm, depending on the polarisation, it reflects 49% across c and 54% along c, a contrast of 5 points.", "Between 0.5 and 5 eV, a small sphere of it in water absorbs with its most prominent peak at 4.53 eV, where its cross-section for each volume is 68 μm² per μm³ and ε is −2.0 + 5.4i for the polarisation that absorbs most. The sphere's plasmon needs ε₁ near −3.5 and a small ε₂.", "From 0.72 eV to 1.85 eV, ε₁ is negative for one polarisation and positive for another, and that is the widest of several such stretches. But to count as hyperbolic it has to be larger in size than ε₂ in both, and no such range is 0.05 eV wide. Within that stretch it comes nearest at 1.01 eV, where ε is −13 + 24i across c and 11 + 27i along c.", "The remaining notes are on the crystal's structure and ground state.", "The magnetic order is undecided, since the lowest states are too close to rank with confidence."]}, "run_times": {"this_property": ["r²SCAN single point with independent-particle optics (12 atoms, 648 k-points, 163 bands, k·p interpolation between the k-points, spin-polarised): 2.0 min on 16 vCPUs (AMD EPYC)."]}}